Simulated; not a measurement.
{"formula": "Mg2Si5N8", "space_group": "Cc", "property": "Seebeck coefficient against doping and temperature", "of": {"carriers": "holes"}, "method": {"name": "Boltzmann equation at a constant relaxation time, on HSE06's bands with spin–orbit coupling, as our own script fitted them to its levels and r²SCAN's", "program": "The DFT code and BoltzTraP2 26.3.1", "known_error": "In our only tests with gaps over 1 eV in r²SCAN, on three oxides and TiCoSb, whose gaps reach 2.2 eV, it fell short of all 14 measured coefficients, typically by a third. Our checks add no k-points between the lines that a note describes, so a value can occasionally be off by several times what they show, above all where many bands cross near an edge, as in a supercell."}, "notes": ["Each mass is that of one parabolic band with as many holes and the same conductivity or Seebeck coefficient.", "The values without an axis are for grains of all orientations side by side. In so low a symmetry the axes are the conductivity's principal ones, which are found anew at each doping and temperature.", "While one sign of carrier conducts, the coefficient depends on how the relaxation time changes with energy, and not on its length. The second set of values has scattering in proportion to the density of states, which in doped crystals missed measurements by more, nearly always falling short, and sometimes had the wrong sign.", "The highest power factor is sought among the dopings of 10¹⁷ to 10²¹ per cm³ that give the coefficient the carriers' own sign, and leave the Fermi level within 0.5 eV of the gap.", "Doping only moves the Fermi level in the static crystal's bands, which is crude at 10²¹ per cm³. Phonon drag and polarons are left out, and whether the crystal can be so doped or so heated isn't calculated.", "The remaining notes are on the crystal's structure and ground state.", "The gap in r²SCAN is typically 20 to 30% too narrow, by our tests."], "structure": {"cell": {"a": 14.104, "b": 5.356, "c": 9.542, "beta": 110.98}, "sites": [["Mg", "4a", 0, 0.2368, 0], ["Mg", "4a", 0.0514, 0.2595, 0.6291], ["Si", "4a", 0.0288, 0.2249, 0.3183], ["Si", "4a", 0.2192, 0.0047, 0.0171], ["Si", "4a", 0.2253, 0.3119, 0.271], ["Si", "4a", 0.3319, 0.1856, 0.823], ["Si", "4a", 0.3348, 0.4938, 0.5812], ["N", "4a", 0.0937, 0.0455, 0.4749], ["N", "4a", 0.1007, 0.3964, 0.2335], ["N", "4a", 0.2461, 0.0152, 0.3549], ["N", "4a", 0.2585, 0.2783, 0.1142], ["N", "4a", 0.2898, 0.2257, 0.6319], ["N", "4a", 0.3165, 0.4858, 0.891], ["N", "4a", 0.4561, 0.0886, 0.8958], ["N", "4a", 0.4628, 0.4819, 0.6742]], "relaxed_in": "r²SCAN", "starting_structure": "a calculated one from the Open Quantum Materials Database"}, "values": {"net_doping_per_cm3": [1e+18, 1e+19, 1e+20, 1e+21], "seebeck_coefficient_microvolt_per_K": {"300 K": [679, 481, 285, 106], "600 K": [748, 550, 352, 158], "900 K": [779, 580, 382, 183]}, "seebeck_coefficient_with_scattering_by_density_of_states_microvolt_per_K": {"300 K": [636, 438, 244, 74], "600 K": [716, 518, 320, 133], "900 K": [760, 562, 364, 171]}, "seebeck_coefficient_by_axis_microvolt_per_K": {"best conducting": {"300 K": [696, 498, 302, 122], "600 K": [764, 565, 367, 170], "900 K": [788, 589, 391, 190]}, "second": {"300 K": [660, 462, 266, 86], "600 K": [726, 528, 330, 136], "900 K": [762, 564, 366, 169]}, "third": {"300 K": [673, 474, 278, 92], "600 K": [741, 543, 345, 152], "900 K": [776, 578, 379, 182]}}, "conductivity_over_relaxation_time_1e18_per_ohm_m_s": {"300 K": [0.011, 0.11, 1.1, 9.8], "600 K": [0.009, 0.09, 0.89, 8.0], "900 K": [0.0073, 0.073, 0.73, 6.6]}, "conductivity_over_relaxation_time_by_axis_1e18_per_ohm_m_s": {"best conducting": {"300 K": [0.016, 0.16, 1.6, 16], "600 K": [0.015, 0.15, 1.5, 14], "900 K": [0.013, 0.13, 1.3, 12]}, "second": {"300 K": [0.014, 0.14, 1.4, 11], "600 K": [0.0097, 0.097, 0.95, 7.9], "900 K": [0.0072, 0.072, 0.71, 6.1]}, "third": {"300 K": [0.0029, 0.029, 0.29, 2.4], "600 K": [0.0022, 0.022, 0.22, 1.9], "900 K": [0.0017, 0.017, 0.17, 1.6]}}, "fermi_level_below_the_valence_band_top_eV": {"300 K": [-0.14, -0.08, -0.02, 0.07], "600 K": [-0.34, -0.22, -0.1, 0.04], "900 K": [-0.56, -0.38, -0.2, 0.0]}, "conductivity_mass_in_electron_masses": {"300 K": [2.5, 2.5, 2.5, 2.9], "600 K": [3.1, 3.1, 3.2, 3.5], "900 K": [3.8, 3.9, 3.9, 4.3]}, "seebeck_mass_in_electron_masses": {"300 K": [4.2, 4.2, 4.2, 3.9], "600 K": [3.6, 3.6, 3.6, 3.3], "900 K": [3.0, 3.0, 3.0, 2.8]}, "highest_power_factor_over_relaxation_time_1e10_W_per_m_K2_s": {"300 K": 13, "600 K": 20, "900 K": 22}, "doping_at_that_power_factor_per_cm3": {"300 K": 5e+20, "600 K": 7e+20, "900 K": 9e+20}, "seebeck_coefficient_at_that_power_factor_microvolt_per_K": {"300 K": 161, "600 K": 183, "900 K": 190}, "gap_of_these_bands_eV": 4.68}, "ground_state": {"method": "r²SCAN", "program": "dft", "energy_above_hull_meV_per_atom": 56, "magnetic_order": "none"}, "notes_on_the_results": {"notes": ["The bands are r²SCAN's, corrected by a fit to HSE06's own levels at 36 k-points. Near the edges the fit misses a point that is left out of it by about 3 meV, on average.", "The bands have a gap of 4.68 eV, against a gap of 3.85 eV in r²SCAN with spin–orbit coupling.", "Within 0.3 eV of their top, the valence bands have maxima at a point near k = (0.19, 0, 0.25) (2 valleys), at the zone-boundary point k = (0, 0, 0.5) (one valley, 0.03 eV lower) and at the zone-boundary point k = (1, 0, −0.5) (one valley, in one spin–orbit branch, 0.09 eV lower). Here k is in the reciprocal axes of the conventional cell. Valleys with a barrier of under 15 meV between them count as one. Where the coupling parts the spins, a valley that is named for a point may lie beside it. Where two bands cross, the interpolation can make the crossing look like a valley.", "The sums count the calculated bands' states within 1.2 eV of the band edges, with BoltzTraP2's limit on the Fermi function's argument (fd._FD_XMAX) set to 60. For the second set, our script finds the mean squared velocity at each energy in bins of 0.005 meV, on up to eight randomly shifted k-meshes.", "BoltzTraP2 interpolated the bands from 423 k-points that symmetry leaves distinct, and misses further points near the edges by about 1 meV. The crystal's lattice planes lie up to 8.9 Å apart, so each k-point near a band edge was put on a line of 12 across the zone, at right angles to those planes. As a check, the sums were repeated with lines of half as many, and with a Fourier series that is smoother from one line to the next, each time with other random shifts. That changes the given tables of Seebeck coefficients and conductivities by 2% or less, with a coefficient's size taken as at least 86 μV/K and at most 500."]}, "run_times": {"this_property": ["r²SCAN+SOC single point with band energies, 6 runs (30 atoms, 30 k-points): from 18 s (bands at 5 k-points) to 69 s (bands at 58 k-points) on 16 vCPUs (AMD EPYC), summing to 4.3 min.", "Gaussian-process model of a hybrid's correction to the bands, 3 runs: 1 to 2 s each on 4 vCPUs (AMD EPYC), summing to 4 s.", "HSE06+SOC single point with band energies, 3 runs (30 atoms, 15 k-points, light settings): from 99 s (bands at 9 k-points) to 2.1 min (bands at 12 k-points) on 32 vCPUs (AMD EPYC), summing to 5.7 min.", "r²SCAN+SOC single point with band energies, 3 runs (30 atoms, 30 k-points): from 83 s (bands at 89 k-points) to 3.0 min (bands at 90 k-points) on 16 vCPUs (Intel Xeon), summing to 6.9 min.", "BoltzTraP2, band interpolation and Boltzmann transport, 3 runs (30 atoms, 20 bands): from 18 s (423 irreducible k-points) to 20 s (276 irreducible k-points) on 4 vCPUs (AMD EPYC), summing to 58 s.", "BoltzTraP2, band interpolation and search for valleys (30 atoms, 20 bands, 161 irreducible k-points): 2 s on 4 vCPUs (AMD EPYC).", "Together these used 6.1 vCPU-hours."]}}